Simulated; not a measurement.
{"material": "R-3c AlF₃(11-20) on Fm-3m Au(110)", "what": "A dielectric film's permittivity, and the inverse capacitance of its ideal interface, calculated in r²SCAN+rVV10", "check_against_measurements": "The interface capacitance from this method failed its check against measurements, so it is only an ideal, abrupt interface's and shouldn't be taken for a real device's. On six measured capacitors it did worse than guessing, being about 60 m²/F too low for two of amorphous Al₂O₃, for which sapphire stood in, and from 7 too low to 9 too high for the others. The permittivities were far better than guessing, but also missed the bars that were set beforehand: the static one through a few crystals with soft modes, and the electronic one narrowly.", "cell": {"method": "Both lattices are from r²SCAN+rVV10 in VASP, and the electrode is strained to fit the film. This is the pair's smallest fit, whose faces needn't be those that would grow. The learned potential PET-MAD, with D3's dispersion, relaxed 32 placings and chose the endings and how the two lie. r²SCAN+rVV10 in our DFT code then relaxed the stack to 0.01 eV/Å, within any symmetry that it nearly had, and with the electrode's last 3 Å held where that potential left it. The DFT runs have no spin. It wasn't searched for unstable modes, and nothing tests whether the two would react.", "film": {"bulk_lattice_lengths_A": [4.795, 4.795, 12.48], "atoms": 72, "thickness_between_outer_atoms_A": 21.6, "plane_at_the_interface_before_relaxing": "3 F"}, "electrode": {"bulk_lattice_lengths_A": [4.112, 4.112, 4.112], "atoms": 21, "thickness_between_outer_atoms_A": 8.8, "plane_at_the_interface_before_relaxing": "3 Au", "strain_in_the_plane": "+1.2% and −4.8%"}, "shortest_distance_across": "2.78 Å, from the electrode's Au to the film's F"}, "definitions": "The permittivity is along the film's normal. For a film of thickness t, 1/C per area is t/(ε ε₀) plus this one interface's inverse capacitance, and a capacitor's other interface adds its own. t counts from where the film would begin if all its atoms had the density of its middle, and each Å by which that plane is moved into the film adds 11.29/ε m²/F. A negative value only means that the film acts thinner than t. The added oxide thickness is the same quantity in Å of SiO₂. The electrode's imperfect screening is included. A small part of that, the Fermi level's rise within its bands, was worked out from its levels outside the program. Here t counts from 2.04 Å above the electrode's highest atom. Our DFT code's own output counts t from the input's dielectric_boundary, midway between the two sides, and lacks that small part, so it prints another value.", "with_relaxed_ions": {"method": "r²SCAN+rVV10, on 5×4 k-points with 0.15 eV of Gaussian smearing. A charged sheet over the film draws in 3×10¹² electrons per cm², and the values come from a straight line through the potential's change in the film. The ions relax in its field, at 0 K, with the film free along its normal and in shear but clamped in its plane. Constant forces cancel those that the first relaxation left.", "program": "Our DFT code (PAW, 500 eV)", "known_error": "The permittivity was a median of 4% from measurements at room temperature, on 39 crystals, but four of the five measured above 30 came out 18 to 110% too high. The inverse capacitance failed its check, and in trials on about 40 stacks a thicker film, a tighter relaxation or an electrode's finer k-mesh moved it by up to 0.8 m²/F, but for one that then fell into another structure.", "warnings": ["Some of these results are doubtful; see the notes after them."], "errors_from_the_lines_bend_and_any_leak_alone": {"permittivity": 0.1, "inverse_capacitance_m2_per_F": 0.6}, "static_permittivity": 4.8, "inverse_interface_capacitance_m2_per_F": -13.8, "added_oxide_thickness_A": -4.8, "notes_on_the_results": {"warnings": ["The gate stack's results may be inaccurate because the permittivity varies by 2.1% near the middle of the film. Use a thicker film of one material.", "Relaxing the ions changes the inverse capacitance by 19 m²/F. So large a step can come from a soft shift of the whole film, which depends on this cell's own bonding."]}}, "with_frozen_ions": {"method": "r²SCAN+rVV10, on 5×4 k-points with 0.15 eV of Gaussian smearing. A charged sheet over the film draws in 3×10¹² electrons per cm², and the values come from a straight line through the potential's change in the film. The ions are frozen.", "program": "Our DFT code (PAW, 500 eV)", "known_error": "The permittivity was 5% too high on average, against 36 measured crystals. This inverse capacitance wasn't compared with measurements. A k-mesh twice as fine moved it by up to 0.3 m²/F on ten electrodes. VASP repeated it within 0.5 on five of the six stacks that had a value in both codes.", "errors_from_the_lines_bend_and_any_leak_alone": {"permittivity": 0.002, "inverse_capacitance_m2_per_F": 0.05}, "electronic_permittivity": 1.98, "inverse_interface_capacitance_m2_per_F": 5.2, "added_oxide_thickness_A": 1.8}, "bulk_crystal": {"method": "The dielectric response of the film's bulk crystal in r²SCAN+rVV10, along the film's normal, at 0 K and in a fixed cell", "program": "our DFT code", "known_error": "Against measurements, the electronic value was 5% too high on average (41 crystals). The static one was a median of 5% off (43), but up to 60% too high where a mode is soft, and over three times too high in rutile.", "pressure_at_this_lattice_GPa": 0.3, "static_permittivity": 4.74, "electronic_permittivity": 1.98}, "structure": {"about": "As relaxed above. The first 72 atoms are the film's.", "cell_in_the_plane_A": [[4.997, 0.0], [0.395, 6.914]], "symbols": "F F F Al Al F F F F F F Al Al F F F F F F Al Al F F F F F F Al Al F F F F F F Al Al F F F F F F Al Al F F F F F F Al Al F F F F F F Al Al F F F F F F Al Al F F F Au Au Au Au Au Au Au Au Au Au Au Au Au Au Au Au Au Au Au Au Au", "positions_A": "1.16 6.34 38.53; 4.25 3.93 38.54; 0.00 1.68 37.66; 5.04 3.43 37.19; 0.36 6.85 37.19; 0.20 5.14 36.56; 3.38 0.25 36.41; 1.62 3.12 36.41; 4.05 3.04 35.79; 0.95 0.33 35.79; 2.70 5.14 35.33; 2.83 6.86 34.88; 2.57 3.42 34.88; 2.50 1.68 34.41; 1.08 3.74 33.95; 4.32 6.53 33.95; 1.82 6.52 33.41; 3.58 3.76 33.41; 5.00 1.68 32.97; 5.08 3.41 32.48; 4.92 -0.05 32.48; 5.20 5.14 32.01; 3.43 0.30 31.53; 1.58 3.06 31.53; 4.08 3.06 31.03; 0.92 0.31 31.03; 2.70 5.14 30.57; 2.41 -0.05 30.08; 2.60 3.41 30.08; 2.50 1.68 29.59; 1.11 3.76 29.13; 4.29 6.51 29.13; 1.79 6.52 28.63; 3.61 3.76 28.63; 5.00 1.68 28.17; 5.10 3.41 27.68; 4.90 -0.05 27.68; 5.20 5.14 27.19; 3.41 0.30 26.73; 1.59 3.06 26.73; 4.09 3.06 26.23; 0.92 0.31 26.23; 2.70 5.14 25.77; 2.40 -0.05 25.28; 2.61 3.41 25.28; 2.50 1.68 24.79; 1.12 3.76 24.33; 4.28 6.51 24.33; 1.78 6.52 23.83; 3.62 3.75 23.83; 5.00 1.68 23.36; 5.12 3.41 22.88; 4.88 -0.05 22.88; 5.20 5.14 22.39; 3.38 0.30 21.95; 1.63 3.06 21.95; 4.13 3.07 21.41; 0.88 0.29 21.41; 2.70 5.14 20.95; 2.37 -0.04 20.48; 2.64 3.40 20.48; 2.50 1.68 20.02; 1.14 3.79 19.59; 4.26 6.48 19.59; 1.80 6.57 18.96; 3.60 3.70 18.96; 0.00 1.68 18.72; 0.18 3.40 18.16; 4.82 -0.05 18.17; 0.20 5.13 17.69; 3.78 0.43 16.96; 1.24 2.92 16.97; 4.21 3.84 6.00; 1.71 3.84 7.37; 4.21 3.84 8.95; 1.71 3.84 10.42; 4.21 3.85 11.90; 1.70 3.85 13.45; 4.18 3.85 14.83; 1.01 6.14 6.00; 3.50 6.14 7.37; 1.01 6.15 8.95; 3.51 6.15 10.42; 1.01 6.15 11.90; 3.53 6.15 13.46; 1.05 6.16 14.82; 2.41 1.54 6.00; 4.91 1.54 7.37; 2.41 1.54 8.95; 4.91 1.54 10.42; 2.41 1.54 11.91; 4.91 1.55 13.47; 2.41 1.54 14.82"}, "run_times": ["structure search with the learned potential PET-MAD and D3 (93 atoms): 441 s on 16 vCPUs (AMD EPYC).", "r²SCAN+rVV10 relaxation of the stack in our DFT code (93 atoms): 312 s on 16 vCPUs (AMD EPYC).", "r²SCAN+rVV10 gating of the stack with frozen ions in our DFT code (93 atoms): 315 s on 16 vCPUs (AMD EPYC).", "r²SCAN+rVV10 gating of the stack with relaxed ions in our DFT code (93 atoms): 1,017 s on 32 vCPUs (AMD EPYC).", "r²SCAN+rVV10 dielectric response of the bulk crystal in our DFT code (8 atoms): 24 s on 16 vCPUs (AMD EPYC)."]}